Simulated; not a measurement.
{"formula": "ZnSiN2", "space_group": "Pna2_1", "property": "relaxed structure and ground state", "method": {"name": "revPBE", "program": "dft", "in_general": "The crystal is relaxed with density functional theory in a plane-wave PAW code, using revPBE, a GGA functional, with spin. DFT starts from a learned potential's guess (PET-MAD or PET-OMat) where that lies near the starting structure, and from the starting structure too where the guess goes far. A few collinear magnetic orders are tried wherever a moment survives, and the relaxation keeps the starting symmetry unless such an order lowers it. All this is at 0 K, for perfectly ordered crystals, without zero-point energy, spin–orbit coupling, a Hubbard U or long-range dispersion forces."}, "values": {"volume_Å3_per_atom": 10.72, "density_g_per_cm3": 4.7, "formation_energy_eV_per_atom": -0.622, "band_gap_eV": 3.1, "least_direct_gap_eV": 3.39, "magnetic_order": "none"}, "structure": {"cell": {"a": 5.308, "b": 6.344, "c": 5.095}, "sites": [["Zn", "4a", 0.0844, 0.1245, 0], ["Si", "4a", 0.0719, 0.6251, 0.0007], ["N", "4a", 0.0547, 0.5982, 0.3458], ["N", "4a", 0.1088, 0.1526, 0.406]], "relaxed_in": "revPBE", "starting_structure": "a calculated one from the Materials Project", "before_relaxation": {"space_group": "Pna2_1", "cell": {"a": 5.239, "b": 6.252, "c": 5.025}, "sites": [["Zn", "4a", 0.0835, 0.1244, 0], ["Si", "4a", 0.0727, 0.6251, 0.0006], ["N", "4a", 0.0557, 0.5985, 0.3462], ["N", "4a", 0.108, 0.1522, 0.4054]]}}, "notes_on_the_results": {"notes": ["Relaxed ZnSiN₂: space group Pna2_1, 16 atoms in the primitive cell, 10.72 Å³ per atom, 4.70 g/cm³", "Neighbours: Zn has 4 N (1 at 2.06, 2 at 2.08 and 1 at 2.09 Å) [ZnN₄ tetrahedron, angles 105 to 117°]. Si has 4 N (1 at 1.76 and 3 at 1.77 Å) [SiN₄ tetrahedron]. N1 has 2 Si at 1.76 and 1.77 Å (123° apart) and 2 Zn at 2.06 and 2.08 Å. N2 has 2 Si at 1.77 Å (121° apart) and 2 Zn at 2.08 and 2.09 Å. The shortest Zn–Si distance is 3.03 Å, Si–Si 3.09 Å and Zn–Zn 3.09 Å.", "Formation energy: −0.622 eV per atom, from hcp Zn (space group P6_3/mmc), Si (space group Fd-3m) and N₂ molecules.", "Magnetism: no moments survive from a start with parallel spins.", "Band gap (revPBE): 3.10 eV, indirect, from the zone-boundary point k = (0, 0.5, 0.5) to Γ. The least direct gap is 3.39 eV, at Γ. Here k is in the reciprocal axes of the conventional cell."]}, "run_times": {"this_calculation": ["revPBE single point, 2 runs (16 atoms): 12 s (72 k-points, spin-polarised) and 17 s (216 k-points) on 4 vCPUs (AMD EPYC).", "revPBE relaxation (16 atoms, 72 k-points, 5 steps): 17 s on 4 vCPUs (AMD EPYC).", "revPBE single point with band energies, 2 runs (16 atoms, 54 k-points): 9 s (bands at 15 k-points) and 19 s (bands at 94 k-points) on 4 vCPUs (AMD EPYC).", "Together these used 4.9 vCPU-minutes."]}}